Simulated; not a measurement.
{"formula": "In3SiF7", "space_group": "Cm", "property": "large polarons", "method": {"name": "r²SCAN+rVV10, by Fröhlich's model and Feynman's solution of it, from the band masses, the Born charges and the vibrations at Γ, with the response to a field in r²SCAN", "program": "dft", "known_error": "In our tests on six simple semiconductors and halides, the electrons' coupling lay within 20% of the value that follows from measurements in five (listed by Devreese, arXiv:cond-mat/0004497) and was half of it in CuCl (whose measured phonon we took from memory), and holes, edges of d or f bands and compounds of Pb, Bi or Po weren't tested."}, "notes": ["Spin–orbit coupling is left out. Where an edge is made of the levels of In, other than s levels, it can change that carrier's mass severalfold, and the other values change with the mass.", "Masses are in electron masses, at the polar phonons' energy from each band edge, and α is the Fröhlich coupling. The model leaves out short-range forces, which can trap a carrier whatever its α.", "Here k is in the reciprocal vectors of the cell that is given.", "The remaining notes are on the crystal's structure and ground state.", "The gap of a halide in r²SCAN+rVV10 is typically 25 to 35% too narrow, by our tests."], "caution": "Some of these results are doubtful; see the notes after them.", "values": {"electron_frohlich_coupling": null, "electron_polaron_binding_meV": null, "electron_polaron_mass_m_e": null, "hole_frohlich_coupling": null, "hole_polaron_binding_meV": null, "hole_polaron_mass_m_e": null, "mean_longitudinal_polar_phonon_meV": null}, "structure": {"cell": {"a": 7.763, "b": 7.684, "c": 6.874, "beta": 116.73}, "sites": [["In", "2a", 0, 0, 0], ["In", "4b", 0.0281, 0.2422, 0.5516], ["Si", "2a", 0.5291, 0, 0.1073], ["F", "2a", 0.0543, 0, 0.3566], ["F", "2a", 0.3946, 0, 0.2496], ["F", "2a", 0.6687, 0, 0.9796], ["F", "4b", 0.1719, 0.3427, 0.2835], ["F", "4b", 0.3864, 0.1563, 0.9444]], "relaxed_in": "r²SCAN+rVV10", "starting_structure": "a calculated one from the Alexandria database"}, "ground_state": {"method": "r²SCAN+rVV10", "program": "dft", "energy_above_hull_meV_per_atom": 32, "magnetic_order": "none"}, "notes_on_the_results": {"notes": ["A vibration at Γ is imaginary, at 56i cm⁻¹, so the crystal would distort. That vibration's kinetic energy is 90% F and 10% In.", "ε∞ is 3.86. What follows is for the undistorted crystal, and leaves out any vibration that stays imaginary with the long wave's own field. By the others, 1/ε∞ − 1/ε₀, as a mean over directions, is 0.206. The longitudinal polar modes that screen most lie between 14 and 94 meV. One mean stands for them only roughly. Of all this, only ε∞ counts as a value.", "Electrons, at a point near k = (0.99, 0, −0.32): the conductivity mass is 0.72, and α uses ⟨√m⟩² = 0.74. Summed over the polar modes, α is 4.08, and with a mean phonon of 29 meV the length √(ħ/2mω) is 13.2 Å. The polaron is bound by 127 meV, and its mass is 2.0. None of these numbers for the electrons counts as a value, since the crystal would distort.", "Holes, at a point near k = (0.32, 0.44, −0.02): the conductivity mass is 1.2, and α uses ⟨√m⟩² = 1.5. Summed over the polar modes, α is 6.03, and with a mean phonon of 28 meV the length √(ħ/2mω) is 9.4 Å. The polaron is bound by 191 meV, and its mass is 63. With the band's anisotropy, the coupling is taken to add to the polaron's mass as α = 8.78 would in a round band. By direction and band, the masses run from about 0.58 to 27 or more, so one mass stands for them only roughly. The polaron's binding and mass are unsure, since so strongly coupled a carrier may well trap itself and hop, which a large polaron's model doesn't describe. None of these numbers for the holes counts as a value, since the crystal would distort, and since in r²SCAN+rVV10 another valley at a point near k = (0.06, 0.36, 0), or a flat stretch of the band, lies within 0.05 eV of their edge, and the model leaves that out."]}, "run_times": {"this_property": ["r²SCAN+rVV10 finite-difference Γ-point phonons with their ground state (11 atoms, 100 k-points): 99 s on 16 vCPUs (AMD EPYC).", "r²SCAN DFPT permittivity and Born charges with their ground state (11 atoms, 100 k-points, further k-points of its own for the field's response): 39 s on 16 vCPUs (AMD EPYC).", "r²SCAN+rVV10 single point with band energies, 2 runs (11 atoms, 45 k-points): 14 s (bands at 197 k-points) and 23 s (bands at 393 k-points) on 16 vCPUs (AMD EPYC).", "r²SCAN+rVV10 single point with band energies, 3 runs (11 atoms, 45 k-points): from 9 s (bands at 1 k-point) to 10 s (bands at 15 k-points) on 4 vCPUs (AMD EPYC), summing to 29 s.", "Together these used 49 vCPU-minutes."]}}